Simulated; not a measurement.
{"formula": "Y6Sb2AsSe3", "space_group": "C2/m", "property": "orbital make-up of the electronic states", "method": {"name": "r²SCAN+rVV10, with Löwdin's projections of the states", "program": "our DFT code", "known_error": "In our tests on 61 crystals, our DFT code and VASP agreed within 0.05 eV on a centre and 1 point on a share nine times in ten, but another choice of orbitals often changes a share by 10 to 60% of itself, and typically moves a centre by 0.1 eV, or by 0.3 for an early metal's d and 0.7 for a metal's p."}, "notes": ["Our DFT code projects the states on free atoms' orbitals, made orthogonal by Löwdin's method, and our own script averages over energy, so counts and shares are approximate.", "A shell's centre is the mean energy of the middle 80% of its filled states, over all its element's atoms, and its marks are the means around their 10% and 90% points. Its count includes its share of the bonds, so a formally empty shell has one too.", "Energies are from the Fermi level, and states are counted down to −17 eV. A shell may have gaps between its marks, so its centre is a mean and needn't be a level. Weight in a distant band can pull a mark far out, and the centre too.", "Densities of states are of both spins, and are converged to about 5%, except beside narrow peaks and in dips. Those at the Fermi level are averaged over about 0.1 eV, so beside a steep edge they take in its tail.", "The rest of the states lies in shells that aren't named, such as most elements' outer s, or in no orbital, as between the atoms. Most metals' empty p shells aren't projected on, so their neighbours' counts and shares take in part of that weight.", "The d shell of Y is wide enough to take in part of the neighbours' states, so its weight in the filled states and at the Fermi level can be too high.", "These states are calculated without spin–orbit coupling, which would split Sb 5p and Se 4p."], "structure": {"cell": {"a": 18.203, "b": 4.175, "c": 8.349, "beta": 102.81}, "sites": [["Y", "4i", 0.1605, 0, 0.0732], ["Y", "4i", 0.1622, 0, 0.59], ["Y", "4i", 0.4977, 0, 0.2371], ["Sb", "4i", 0.3328, 0, 0.6657], ["As", "2a", 0, 0, 0], ["Se", "2c", 0, 0, 0.5], ["Se", "4i", 0.3315, 0, 0.1646]], "relaxed_in": "r²SCAN+rVV10", "starting_structure": "a calculated one from the Alexandria database"}, "values": {"filled_shells": {"Y 4d": {"electrons_per_atom": 2.1, "centre_eV": null, "lower_mark_eV": null, "upper_mark_eV": -0.5}, "Sb 5s": {"electrons_per_atom": 1.5, "centre_eV": -9.97, "lower_mark_eV": -10.4, "upper_mark_eV": -9.0}, "Sb 5p": {"electrons_per_atom": 3.9, "centre_eV": -2.98, "lower_mark_eV": -4.6, "upper_mark_eV": -2.0}, "As 4s": {"electrons_per_atom": 1.5, "centre_eV": -11.51, "lower_mark_eV": -11.6, "upper_mark_eV": -11.1}, "As 4p": {"electrons_per_atom": 3.9, "centre_eV": -3.4, "lower_mark_eV": -4.6, "upper_mark_eV": -2.5}, "Se 4p": {"electrons_per_atom": 4.7, "centre_eV": -5.0, "lower_mark_eV": -5.9, "upper_mark_eV": -3.6}}, "states_at_the_fermi_level_per_eV_per_atom": 0.34, "mean_states_per_eV_per_atom_in_ranges_from_the_fermi_level": {"−1.5 to 0 eV": 0.17, "−0.3 to 0 eV": 0.31, "0 to 0.3 eV": 0.35, "0 to 1.5 eV": 0.58}, "shares_at_the_fermi_level_percent": {"Y 4d": 82, "Sb 5p": 5, "Se 4p": 5, "As 4p": 1, "the rest": 6}, "states_at_the_fermi_level_per_eV_per_atom_of_its_element": {"Y 4d": 0.55, "Sb 5s": 0.004, "Sb 5p": 0.1, "As 4s": 0.003, "As 4p": 0.055, "Se 4p": 0.067}}, "ground_state": {"method": "r²SCAN+rVV10", "program": "our DFT code", "energy_above_hull_meV_per_atom": 19, "magnetic_order": "none"}, "notes_on_the_results": {"notes": ["Part of Y 4d lies far down, among the s bands, which pull its lower mark down to −9.4 eV, and can pull its centre too, which comes out at −3.56 eV, so neither is given as a value.", "Within 1.5 eV of the Fermi level the density of states, per eV and atom and averaged over about 0.1 eV, is highest (0.90) at the upper end of that range. Within 1.5 eV of the Fermi level it is lowest (0.053) at −1.40 eV."]}, "run_times": {"this_property": ["Our DFT code, r²SCAN+rVV10 single point with density of states (12 atoms, 405 k-points, 2,048-point k-mesh for the density of states): 1.8 min on 16 vCPUs (AMD EPYC)."]}}